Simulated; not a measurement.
{"formula": "Ba3Mg2PuO9", "space_group": "P-3m1", "property": "electric field gradients and quadrupole couplings", "method": {"name": "r²SCAN", "program": "dft", "known_error": "In our tests on 74 crystals, none a known magnet or with a U, 83 quadrupole couplings lay typically 10% from the measured ones, but small ones can be far off, and in four salts with nearly degenerate d orbitals Fe's Mössbauer splittings were mostly 1.6 to 3 times too large."}, "notes": ["The gradients are for atoms at rest. Vzz is the tensor's principal value of largest size. A coupling is the size of eQVzz/h, for the isotope's tabulated quadrupole moment Q (Stone, IAEA, INDC(NDS)-0833, 2021). A site's number counts its element's sites in the structure's order.", "Spin–orbit coupling is left out, which can move the gradients at and beside Pu. In our tests it moved some heavy elements' by next to nothing, and Bi's in Bi₂Se₃ by over half.", "The remaining notes are on the crystal's structure and ground state.", "A partly filled 5f shell has several states in r²SCAN, and a calculation can end in one that is up to 0.1 eV per atom above the lowest, with another gap and another ranking of the magnetic orders.", "r²SCAN can give a metal moments that are too large, or that the real one lacks, and can choose the wrong order."], "caution": "Some of these results are doubtful; see the notes after them.", "values": {"sites": {"Ba1": {"Vzz_1e21_V_per_m2": 7.57, "asymmetry": 0.06, "isotope": "137Ba", "quadrupole_coupling_size_MHz": 43.2, "highest_NQR_line_MHz": 21.6}, "Ba2": {"Vzz_1e21_V_per_m2": -2.99, "asymmetry": 0.22, "isotope": "137Ba", "quadrupole_coupling_size_MHz": 17.1, "highest_NQR_line_MHz": 8.61}, "Mg": {"Vzz_1e21_V_per_m2": 0.29, "asymmetry": 0.42, "isotope": "25Mg", "quadrupole_coupling_size_MHz": 1.39, "highest_NQR_line_MHz": 0.403}, "Pu": {"Vzz_1e21_V_per_m2": null}, "O1": {"Vzz_1e21_V_per_m2": 7.82, "asymmetry": 0.06, "isotope": "17O", "quadrupole_coupling_size_MHz": 4.84, "highest_NQR_line_MHz": 1.45}, "O2": {"Vzz_1e21_V_per_m2": 4.39, "asymmetry": 0.01, "isotope": "17O", "quadrupole_coupling_size_MHz": 2.72, "highest_NQR_line_MHz": 0.816}}}, "structure": {"cell": {"a": 5.808, "c": 7.299}, "sites": [["Ba", "1a", 0, 0, 0], ["Ba", "2d", "1/3", "2/3", 0.304], ["Mg", "2d", "1/3", "2/3", 0.8415], ["Pu", "1b", 0, 0, 0.5], ["O", "3e", 0.5, 0, 0], ["O", "6i", 0.162, 0.838, 0.6588]], "relaxed_in": "r²SCAN", "starting_structure": "a calculated one from the Alexandria database"}, "ground_state": {"method": "r²SCAN", "program": "dft", "energy_above_hull_meV_per_atom": 49, "magnetic_order": "ferrimagnetic"}, "notes_on_the_results": {"notes": ["In 10²¹ V/m², Vzz comes out as −4.09 (asymmetry 0.03) at Pu. That isn't given as a value, since the f shell may be partly filled, and this calculation can't be relied on for which of its orbitals are filled.", "At Ba1, Ba2, O1 and O2, a coarser mesh of k-points may change the gradient by up to a quarter, or by 0.04 × 10²¹ V/m² where it is small.", "The gradients are those of the magnetic state, whose order, uneven filling of the orbitals or slight distortion can give a site a gradient or an asymmetry that the structure's symmetry forbids. Where it makes a site's atoms differ, the largest is given. Vzz runs from −0.26 to +0.29 at Mg, from −2.99 to −2.13 at Ba2, from −4.09 to −3.51 at Pu and from −4.01 to +7.82 at O1. An NQR line leaves out the hyperfine field of that order, which would split it.", "The remaining notes are on the crystal's structure and ground state.", "The ground state's moments on plutonium are the spins alone, without the orbital moments that spin–orbit coupling brings. The real moments on plutonium, and their order, may be quite different, or they may vanish.", "In its magnetic order, a distortion strains the crystal by up to 0.3% and shifts atoms by up to 0.05 Å, which is averaged out in the structure that is given.", "The ground state's Fermi level lies about 0.4 eV below a gap of about 0.7 eV, with 2 holes between them for every 30 atoms. r²SCAN puts the filled 5f levels of plutonium too high and the empty ones too low, which can close a gap, and then makes its magnetic order unreliable. Such salts are usually insulators, so the real crystal may well have a gap."]}, "run_times": {"this_property": ["r²SCAN single point with electric field gradients, 2 runs (30 atoms, spin-polarised): 1.7 min (135 k-points) and 3.3 min (270 k-points) on 16 vCPUs (Intel Xeon)."]}}